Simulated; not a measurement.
{"formula": "Tl2ScPaSe4", "space_group": "P2/m", "property": "Bader charges", "method": {"name": "r²SCAN+rVV10, with Bader's analysis of the density", "program": "our DFT code", "known_error": "In our tests on over 100 crystals, our DFT code's and VASP's mean charges of an element differed by 0.01 e in the median, and by about 0.3 e at most, in perchlorates, where our DFT code's match a calculation with all the electrons."}, "notes": ["A Bader charge is not an oxidation state: in a salt it's usually smaller, and in an alloy it also counts how the atoms share the space.", "Our own script averages the atoms' charges, and gives any maximum of the density on a bond between two like atoms of a non-metal or metalloid to those atoms.", "Electrons between the atoms, as in an electride, count as an atom's unless the density has a maximum there.", "The values leave out spin–orbit coupling.", "The remaining notes are on the crystal's structure and ground state.", "Few compounds of Pa have been made, so a missing competing phase is likelier than usual.", "A partly filled 5f shell has several states in r²SCAN, and a calculation can end in one that is up to 0.1 eV per atom above the lowest, with another gap and another ranking of the magnetic orders.", "r²SCAN puts the filled 5f levels of protactinium too high and the empty ones too low, which can close a gap, and then makes its magnetic order unreliable.", "r²SCAN+rVV10 can give a metal moments that are too large, or that the real one lacks, and can choose the wrong order."], "caution": "The crystal's structure or ground state is in some doubt; see the notes after the results.", "structure": {"cell": {"a": 7.018, "b": 3.958, "c": 8.184, "beta": 105.33}, "sites": [["Tl", "1a", 0, 0, 0], ["Tl", "1e", 0.5, 0.5, 0], ["Sc", "1f", 0, 0.5, 0.5], ["Pa", "1g", 0.5, 0, 0.5], ["Se", "2m", 0.2192, 0, 0.6967], ["Se", "2n", 0.2503, 0.5, 0.29]], "relaxed_in": "r²SCAN+rVV10", "starting_structure": "a calculated one from the Alexandria database"}, "values": {"mean_charges_e": {"Tl": 0.54, "Sc": 1.73, "Pa": 1.91, "Se": -1.18}, "mean_basin_volumes_Å3": {"Tl": 30.1, "Sc": 11.4, "Pa": 21.9, "Se": 31.4}}, "ground_state": {"method": "r²SCAN+rVV10", "program": "our DFT code", "energy_above_hull_meV_per_atom": 68, "magnetic_order": "ferromagnetic", "kind_of_order_is_decided_in_this_method": false}, "notes_on_the_results": {"notes": ["The remaining notes are on the crystal's structure and ground state.", "The ground state's moments on protactinium are the spins alone, without the orbital moments that spin–orbit coupling brings. The real moments on protactinium, and their order, may be quite different, or they may vanish.", "The magnetic order is undecided, since the lowest states are too close to rank with confidence.", "Spin–orbit coupling takes the ground state's density of states at the Fermi level from 0.42 to 0.53 per eV per atom."]}, "run_times": {"this_property": ["Our DFT code, r²SCAN+rVV10 single point with Bader charges (8 atoms, 448 k-points, spin-polarised): 33 s on 16 vCPUs (AMD EPYC)."]}}